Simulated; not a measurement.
{"formula": "Ag2NiO2", "space_group": "C2/m", "property": "magnetocrystalline anisotropy and orbital moments", "method": {"name": "r²SCAN with spin–orbit coupling, by second variation with a local stand-in for r²SCAN's exchange–correlation kernel in the spins' response", "program": "dft", "known_error": "On 20 ferromagnetic metals in our tests, given their measured structures and orders, it had the measured easy direction for 15 and the anisotropy constant within a factor of two for 10, but another order can reverse its sign."}, "notes": ["These values belong to the calculated collinear order, which may well not be the real one, and another order would have others.", "The finest k-mesh has 3,240 points, with 76 empty bands and a smearing of 0.1 eV.", "In the calculated order, spins are opposed in all of the Ni–Ni pairs at 2.89 Å and in none at 2.92 Å. The real crystal's pattern can be another.", "The remaining notes are on the crystal's structure and ground state.", "A real form can lie above another if it is made at high pressure or temperature. DFT can also misrank two forms, as r²SCAN puts rutile above anatase, and hcp Co above bcc.", "Without a U, r²SCAN can turn an insulating oxide or halide with moments into a metal.", "r²SCAN can give a metal moments that are too large, or that the real one lacks, and can choose the wrong order."], "caution": "The crystal's structure or ground state is in some doubt; see the notes after the results.", "values": {"anisotropy_constant_MJ_per_m3": null}, "structure": {"cell": {"a": 4.991, "b": 2.917, "c": 8.213, "beta": 93.36}, "sites": [["Ag", "4i", 0.1886, 0, 0.6397], ["Ni", "2a", 0, 0, 0], ["O", "4i", 0.3316, 0, 0.1233]], "relaxed_in": "r²SCAN", "starting_structure": "a measured one from the Crystallography Open Database"}, "ground_state": {"method": "r²SCAN", "program": "dft", "energy_above_hull_meV_per_atom": 34, "magnetic_order": "antiferromagnetic", "kind_of_order_is_decided_in_this_method": false}, "notes_on_the_results": {"notes": ["None of the figures below is given as a value, since it is an oxide or a halide that comes out as a metal, which is often false and then spoils the anisotropy.", "Spin–orbit coupling is added to the collinear state by second variation. In r²SCAN the spin moments within atomic spheres are Ni ±0.89, O ±0.07 μB.", "The easiest direction comes out as [1 0 0.35]. Spins along b cost 0.0360 meV per magnetic atom more, and along [−0.88 0 1], the hardest, 0.0896. The barrier between the first two is K = 0.097 MJ/m³, to within about 0.016 from the k-points and their smearing.", "Orbital moments within atomic spheres, in second variation, with the spins along [1 0 0.35] and then along b, and positive where parallel to the atom's spin: Ni 0.056 and 0.031 μB.", "The remaining notes are on the crystal's structure and ground state.", "The crystal's relaxation began in space group R-3m with 5 atoms in the primitive cell, and didn't keep that symmetry.", "Another structure of this formula, in space group C2/m too, with much the same sites but 5% larger in volume, lies 25 meV per atom below the crystal.", "The magnetic order is undecided, since the lowest states are too close to rank with confidence."]}, "run_times": {"this_property": ["r²SCAN single point with force-theorem magnetic anisotropy, 2 runs (10 atoms, 405 k-points, spin-polarised): 41 s and 85 s (3,240-point k-mesh for the non-self-consistent bands) on 16 vCPUs.", "pymatgen, Ewald sums of magnetic dipoles: 1 s on 4 vCPUs (AMD EPYC).", "Together these used 34 vCPU-minutes."]}}